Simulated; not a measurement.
{"formula": "Yb2AsI", "space_group": "R-3m", "property": "relaxed structure and formation energy", "method": {"name": "r²SCAN+rVV10", "program": "our DFT code", "known_error": "On compounds with a large volume per atom in our tests, it missed measured formation enthalpies by 0.06 eV per atom and volumes by 1.7% on average. Its competing phases and elements may have used any of our builds. Put on one zero, their energies agreed within 0.13 meV per atom in nine of ten, but about one magnetic run in fifty ended in another state."}, "notes": ["A learned potential took the relaxation's first steps, and DFT finished it. No distortion of lower symmetry was looked for, except any that an order of spins or orbitals brings, so the crystal may be unstable against one.", "The hull is built from a list of measured and predicted phases of these elements, in the same method. Most of those were relaxed by a learned potential and then loosely by DFT, which in a few left the potential's cell as it was.", "The formation energy is relative to fcc Yb, grey As and solid I₂.", "Our list of phases has no other structure of this formula, so none was compared.", "r²SCAN binds trivalent Yb too weakly, by about 0.6 eV for each Yb atom beyond its usual error, and divalent YbCl₂ by 0.4, in our tests against measurement."], "caution": "Some of these results are doubtful; see the notes after them.", "values": {"formation_energy_eV_per_atom": -1.59, "energy_above_hull_meV_per_atom": 0, "cohesive_energy_eV_per_atom": 3.84, "band_gap_eV": 0.0, "states_at_fermi_level_per_eV_per_atom": 0.59, "unenhanced_sommerfeld_coefficient_mJ_per_K2_per_mol_of_atoms": 1.4, "density_g_per_cm3": 8.07, "volume_Å3_per_atom": 28.19, "magnetic_order": "none", "formation_energy_with_spin_orbit_eV_per_atom": -1.559, "band_gap_with_spin_orbit_eV": 0.0, "states_at_fermi_level_with_spin_orbit_per_eV_per_atom": null, "dimensions_of_bonding": 3, "is_polar": false, "nearest_neighbours_Å": {"Yb–As": 2.86, "Yb–I": 3.25}, "neighbours": {"Yb": "3 As at 2.86 Å and 3 I at 3.25 Å [YbAs₃I₃ octahedron, angles 82 to 96°]", "As": "6 Yb at 2.86 Å", "I": "6 Yb at 3.25 Å"}, "shortest_distances_of_other_pairs_Å": {"Yb–Yb": 3.81}, "lowest_mixture_of_other_formulas": [{"formula": "Yb3AsI3", "space_group": "I4_132", "share_of_atoms": 0.583, "formation_energy_eV_per_atom": -1.681, "structure_is_by_analogy": true}, {"formula": "Yb4As3", "space_group": "I-43d", "share_of_atoms": 0.389, "formation_energy_eV_per_atom": -1.538, "structure_is_from": "the Materials Project"}, {"formula": "Yb", "space_group": "Im-3m", "share_of_atoms": 0.028, "formation_energy_eV_per_atom": -0.03, "lies_below_the_elements_reference": true, "structure_is_from": "the Materials Project"}], "energy_above_that_mixture_meV_per_atom": -11}, "structure": {"cell": {"a": 4.26, "c": 21.524}, "sites": [["Yb", "6c", 0, 0, 0.2656], ["As", "3a", 0, 0, 0], ["I", "3b", 0, 0, 0.5]], "relaxed_in": "r²SCAN+rVV10", "before_relaxation": {"source": "a calculated one from the Alexandria database", "space_group": "R-3m", "cell": {"a": 4.374, "c": 22.248}, "sites": [["Yb", "6c", 0, 0, 0.2679], ["As", "3a", 0, 0, 0], ["I", "3b", 0, 0, 0.5]]}}, "notes_on_the_results": {"notes": ["The values with spin–orbit coupling rest on a further run, with no atom moved. All the others leave it out. In our tests on six compounds, our DFT code and VASP differed by 0.01 eV per atom on average in the coupling's effect on the formation energy. The states vary steeply with energy near the Fermi level, so their average can be far from the density at that level itself.", "The states at the Fermi level are averaged over about 0.1 eV. Its bands overlap so little that this average may be what gives it most of them, so they and the Sommerfeld coefficient are only rough.", "Through its 3 As and 3 I, Yb shares edges with 12 Yb, and corners with 6 Yb (Yb–As/I–Yb 180°).", "The relaxed crystal is itself among the listed phases, one built by analogy with a form of Ca₂AsI.", "No lower state came from starting with parallel spins.", "It has no gap, as the valence and conduction bands overlap, by at least 0.09 eV. r²SCAN puts ytterbium's filled 4f states too high, which often closes a gap. In that functional the crystal's electrons nearly fill whole bands, so the real one may well be a semiconductor."]}, "run_times": {"relaxation_and_ground_state": ["The learned potential PET-MAD, first guess at the structure, which DFT may not use (4 atoms): 11 s on 4 vCPUs (AMD EPYC).", "Our DFT code, r²SCAN+rVV10 single point, 4 runs (4 atoms): from 9 s (75 k-points, spin-polarised) to 12 s (256 k-points, light settings) on 4 vCPUs (Intel Xeon), summing to 42 s.", "Our DFT code, r²SCAN+rVV10 relaxation, 2 runs (4 atoms): 11 s (392 k-points, 2 steps) and 17 s (196 k-points, 7 steps) on 4 vCPUs (Intel Xeon).", "Our DFT code, r²SCAN+rVV10 relaxation (4 atoms, 2,048 k-points, 4 steps): 12 s on 16 vCPUs (Intel Xeon).", "Our DFT code, r²SCAN+rVV10 single point with band energies (4 atoms, 500 k-points, bands at 213 k-points): 20 s on 4 vCPUs (Intel Xeon).", "Our DFT code, r²SCAN+rVV10 single point with density of states (4 atoms, 1,372 k-points): 26 s on 4 vCPUs (Intel Xeon).", "Our DFT code, r²SCAN+rVV10+SOC single point with density of states (4 atoms, 1,372 k-points): 21 s on 16 vCPUs (Intel Xeon).", "Together these used 17 vCPU-minutes."]}}